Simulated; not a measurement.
{"formula": "Ba3Mg3In8", "space_group": "Immm", "property": "relaxed structure and formation energy", "method": {"name": "r²SCAN", "program": "dft", "known_error": "On alloys and other crystals with few anions or none in our tests, it missed measured formation enthalpies by 0.05 eV per atom and volumes by 1.5% on average. Its competing phases and elements may have used any of our builds. Put on one zero, their energies agreed within 0.13 meV per atom in nine of ten, but about one magnetic run in fifty ended in another state."}, "notes": ["A learned potential took the relaxation's first steps, and DFT finished it. No distortion of lower symmetry was looked for, except any that an order of spins or orbitals brings, so the crystal may be unstable against one.", "The hull is built from a list of measured and predicted phases of these elements, in the same method. Most of those were relaxed by a learned potential and then loosely by DFT, which in a few left the potential's cell as it was.", "The states at the Fermi level are averaged over about 0.1 eV.", "A label such as Ba1 counts that element's sites, in the structure's order.", "The formation energy is relative to bcc Ba, hcp Mg and tetragonal In.", "Our list of phases has no other structure of this formula, so none was compared."], "values": {"formation_energy_eV_per_atom": -0.474, "energy_above_hull_meV_per_atom": 30, "cohesive_energy_eV_per_atom": 2.65, "band_gap_eV": 0.0, "states_at_fermi_level_per_eV_per_atom": 0.3, "unenhanced_sommerfeld_coefficient_mJ_per_K2_per_mol_of_atoms": 0.7, "density_g_per_cm3": 5.69, "volume_Å3_per_atom": 29.26, "magnetic_order": "none", "dimensions_of_bonding": 3, "is_polar": false, "nearest_neighbours_Å": {"In–In": 2.99, "Mg–In": 3.02, "Ba–In": 3.58}, "neighbours": {"Ba1": "12 In (4 at 3.74 and 8 at 3.77 Å), 4 Mg at 4.21 Å and 2 Ba at 4.44 Å", "Ba2": "12 In (8 at 3.58, 2 at 3.88 and 2 at 4.01 Å), 4 Mg (2 at 3.67 and 2 at 3.92 Å) and 1 Ba at 4.44 Å", "Mg1": "4 In at 3.16 Å, 4 Mg at 3.28 Å and 4 Ba at 3.92 Å [cuboctahedron]", "Mg2": "6 In (2 at 3.02 and 4 at 3.29 Å), 2 Mg at 3.28 Å and 4 Ba (2 at 3.67 and 2 at 4.21 Å) [1 more Mg at 4.19 Å]", "In1": "3 In (2 at 2.99 and 1 at 3.10 Å), 3 Mg (1 at 3.16 and 2 at 3.29 Å) and 4 Ba (2 at 3.58, 1 at 3.74 and 1 at 3.88 Å)", "In2": "4 In (2 at 2.99, 1 at 3.00 and 1 at 3.10 Å), 1 Mg at 3.02 Å and 5 Ba (2 at 3.58, 2 at 3.77 and 1 at 4.01 Å)"}, "lowest_mixture_of_other_formulas": [{"formula": "BaMgIn3", "space_group": "I-4m2", "share_of_atoms": 0.536, "formation_energy_eV_per_atom": -0.5, "structure_is_from": "the Materials Project"}, {"formula": "Ba2Mg3In5", "space_group": "P-4m2", "share_of_atoms": 0.357, "formation_energy_eV_per_atom": -0.463, "structure_is_by_analogy": true}, {"formula": "BaIn2", "space_group": "Imma", "share_of_atoms": 0.107, "formation_energy_eV_per_atom": -0.655, "structure_is_from": "the Materials Project"}], "energy_above_that_mixture_meV_per_atom": 30}, "structure": {"cell": {"a": 5.034, "b": 10.929, "c": 14.89}, "sites": [["Ba", "2a", 0, 0, 0], ["Ba", "4i", 0, 0, 0.298], ["Mg", "2d", 0.5, 0, 0.5], ["Mg", "4h", 0, 0.1918, 0.5], ["In", "8l", 0, 0.2831, 0.1407], ["In", "8l", 0, 0.3627, 0.3403]], "relaxed_in": "r²SCAN", "before_relaxation": {"source": "a calculated one from the Alexandria database", "space_group": "Immm", "cell": {"a": 5.09, "b": 11.012, "c": 14.837}, "sites": [["Ba", "2a", 0, 0, 0], ["Ba", "4i", 0, 0, 0.2966], ["Mg", "2d", 0.5, 0, 0.5], ["Mg", "4h", 0, 0.1851, 0.5], ["In", "8l", 0, 0.2853, 0.14], ["In", "8l", 0, 0.3623, 0.3424]]}}, "notes_on_the_results": {"notes": ["The relaxed crystal is itself among the listed phases, one from Alexandria.", "No moments survive from a start with parallel spins.", "Its electrons could fill whole bands, but these overlap the next by at least 0.82 eV."]}, "run_times": {"relaxation_and_ground_state": ["The learned potential PET-MAD, first guess at the structure, which DFT may not use (14 atoms): 15 s on 4 vCPUs (Intel Xeon).", "r²SCAN single point, 2 runs (14 atoms): 14 s (96 k-points, light settings) and 19 s (45 k-points, spin-polarised) on 4 vCPUs (AMD EPYC).", "r²SCAN single point, 2 runs (14 atoms): 11 s (288 k-points) and 11 s (96 k-points, spin-polarised, light settings) on 16 vCPUs (AMD EPYC).", "r²SCAN relaxation (14 atoms, 96 k-points, 6 steps): 12 s on 16 vCPUs (AMD EPYC).", "r²SCAN single point with band energies (14 atoms, 135 k-points, bands at 114 k-points): 17 s on 16 vCPUs (AMD EPYC).", "Together these used 17 vCPU-minutes."]}}